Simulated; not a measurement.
{"formula": "PdIn6Sb2", "space_group": "P-62m", "property": "orbital make-up of the electronic states", "method": {"name": "r²SCAN+rVV10, with Löwdin's projections of the states", "program": "our DFT code", "known_error": "In our tests on 61 crystals, our DFT code and VASP agreed within 0.05 eV on a centre and 1 point on a share nine times in ten, but another choice of orbitals often changes a share by 10 to 60% of itself, and typically moves a centre by 0.1 eV, or by 0.3 for an early metal's d and 0.7 for a metal's p."}, "notes": ["Our DFT code projects the states on free atoms' orbitals, made orthogonal by Löwdin's method, and our own script averages over energy, so counts and shares are approximate.", "A shell's centre is the mean energy of the middle 80% of its filled states, over all its element's atoms, and its marks are the means around their 10% and 90% points. Its count includes its share of the bonds, so a formally empty shell has one too.", "Energies are from the Fermi level, and states are counted down to −12 eV, or −17 for In 5s, In 5p, Sb 5s and Sb 5p. A shell may have gaps between its marks, so its centre is a mean and needn't be a level. Weight in a distant band can pull a mark far out, and the centre too.", "Densities of states are of both spins, and are converged to about 5%, except beside narrow peaks and in dips. Those at the Fermi level are averaged over about 0.1 eV, so beside a steep edge they take in its tail.", "The rest of the states lies in shells that aren't named, such as most elements' outer s, or in no orbital, as between the atoms. Most metals' empty p shells aren't projected on, so their neighbours' counts and shares take in part of that weight.", "These states are calculated without spin–orbit coupling, which would split In 5p and Sb 5p."], "structure": {"cell": {"a": 7.801, "c": 4.276}, "sites": [["Pd", "1a", 0, 0, 0], ["In", "3f", 0.3735, 0, 0], ["In", "3g", 0.7605, 0, 0.5], ["Sb", "2d", "1/3", "2/3", 0.5]], "relaxed_in": "r²SCAN+rVV10", "starting_structure": "a calculated one from the Alexandria database"}, "values": {"filled_shells": {"Pd 4d": {"electrons_per_atom": 9.3, "centre_eV": -3.54, "lower_mark_eV": -4.9, "upper_mark_eV": -2.3}, "In 5s": {"electrons_per_atom": 1.3, "centre_eV": -4.7, "lower_mark_eV": -8.5, "upper_mark_eV": -0.8}, "In 5p": {"electrons_per_atom": 1.7, "centre_eV": -4.03, "lower_mark_eV": null, "upper_mark_eV": -0.8}, "Sb 5s": {"electrons_per_atom": 1.6, "centre_eV": -9.11, "lower_mark_eV": -11.0, "upper_mark_eV": -3.4}, "Sb 5p": {"electrons_per_atom": 3.3, "centre_eV": -3.18, "lower_mark_eV": -6.6, "upper_mark_eV": -0.8}}, "states_at_the_fermi_level_per_eV_per_atom": 0.36, "mean_states_per_eV_per_atom_in_ranges_from_the_fermi_level": {"−1.5 to 0 eV": 0.41, "−0.3 to 0 eV": 0.35, "0 to 0.3 eV": 0.39, "0 to 1.5 eV": 0.43}, "shares_at_the_fermi_level_percent": {"In 5p": 40, "In 5s": 28, "Sb 5p": 19, "Pd 4d": 5, "Sb 5s": 4, "the rest": 4}, "states_at_the_fermi_level_per_eV_per_atom_of_its_element": {"Pd 4d": 0.17, "In 5s": 0.15, "In 5p": 0.21, "Sb 5s": 0.062, "Sb 5p": 0.3}}, "ground_state": {"method": "r²SCAN+rVV10", "program": "our DFT code", "energy_above_hull_meV_per_atom": 123, "magnetic_order": "none"}, "notes_on_the_results": {"notes": ["Part of In 5p lies far down, among the s bands, which pull its lower mark down to −9.5 eV, so that isn't given as a value.", "Within 1.5 eV of the Fermi level the density of states, per eV and atom and averaged over about 0.1 eV, is highest (0.56) at +1.20 eV. Within 1.5 eV of the Fermi level it is lowest (0.35) at −0.05 eV."]}, "run_times": {"this_property": ["Our DFT code, r²SCAN+rVV10 single point with density of states (9 atoms, 288 k-points, 1,500-point k-mesh for the density of states): 47 s on 16 vCPUs (Intel Xeon)."]}}